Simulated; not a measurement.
{"film": "amorphous SiO₂", "guest": "Li", "charge": "+1", "method": "Plane-wave PAW DFT in our DFT code, at Γ, in fixed periodic cells with one added atom of the guest. Many starts were proposed by a learned potential, and r²SCAN found every structure here, with a cutoff of 330 eV, coarse grids and a held total spin. Energies are single points at those structures, with a free spin and the program's search for lower electronic states, in r²SCAN, r²SCAN+rVV10 and PBEsol at 570 eV, and in HSE06 and DD-PBE0 at 510 eV. (The cutoffs are smooth, and the program's warnings quote their upper ends, 10% higher.) Another method may prefer another site, spin or path than r²SCAN's. DD-PBE0 is PBE0 with 1/ε∞ of exact exchange, here 0.47. A full shell with a wide gap was tested for a magnetic state only in r²SCAN. There is no spin–orbit coupling, and no thermal or zero-point term. A cell's highest filled and lowest empty Kohn–Sham levels are given where they lie at the guest, shifted for its images, which can put them outside the gap.", "cells": "The film is modelled by 6 periodic cells, with no surface, which were chosen from 12 for a low energy, a wide gap and few dangling bonds. First the learned potential PET-MAD-S 1.6 quenched them from the melt at a median rate of about 80 K/ps, with springs to keep hot anions from pairing. r²SCAN, in an earlier build of our DFT code, then aged each by keeping whichever of over 100 local disturbances lowered it, and r²SCAN+rVV10 relaxed it to zero stress. This record uses 4 of them.", "check_against_measurements": "This missed its check. In SiO₂, r²SCAN's barriers of Na⁺ and Cu⁺ are 32% and 19% under those from transit times in thermal oxide: 0.66 eV (Stagg, Appl. Phys. Lett., 1977) and 0.93 ± 0.2 eV (Shacham-Diamand et al., J. Electrochem. Soc., 1993, where the charge is our assumption). Ag⁺'s and Cs⁺'s are 56% and 35% under measurements that may include an ion's injection or its release from a trap.", "known_errors": "Cells' barriers scatter by a median 21% of their mean. A missed chain leaves a barrier too high, and a missed site too low. Searched twice as hard from another seed, 11 barriers under 2.8 eV moved by a mean of 7% (37% at worst). Higher ones are usually too high: 11 moved by a mean of 12% (39% at worst), mostly downwards. The RPA, at r²SCAN's structures, differed from 113 full shells' barriers by a mean of 4%, and VASP's r²SCAN from 14 barriers by 1%. In cells four times as large, 9 barriers at charge +1 moved by a mean of 1.4%, and 3 other saddles weren't found again. Real films have rarer and deeper traps, and other defects, than a few small cells do.", "film_alone": {"atoms_in_a_cell": {"O": 72, "Si": 36}, "density_g_per_cm3": 2.24, "r²SCAN_permittivity_at_Γ_as_a_median_of_three_cells": {"static": 3.82, "optical": 2.14}, "gap_at_Γ_eV": {"r²SCAN": 6.39, "r²SCAN+rVV10": 6.27, "PBEsol": 5.66, "HSE06": 7.5, "DD-PBE0": 10.58}}, "definitions": "A cell's barrier is the highest top on the lowest chain of hops found that takes the guest from its lowest site to a site at least 10 Å away, and counts from the lowest site. The search, in r²SCAN, pulled the guest from the low sites in many directions, ran elastic bands between some of them, converged the saddles that mattered, and relaxed to both sides of each. The other methods were run only at the first site and r²SCAN's one or two highest tops, so they can miss their own highest. It's that atom's own barrier, with no field and no other defect. The charge is the whole cell's, and the barrier has no correction for its images. The film's strain energy is that of its atoms as they stand, with the guest taken away, over the untouched film. Its lasting change compares the last site with the first, each emptied and relaxed. Two of the film's atoms count as bonded up to 0.33 Å over their covalent radii's sum, unless both are Si, Ge, B or P and they share two or more N, O or C neighbours. A bond is listed as broken or made only if their distance also changes by over 0.5 Å, and a metal's contacts with metals, Si or Ge aren't listed.", "this_charge's_mean_energy_over_the_stablest_at_mid-gap_eV": {"r²SCAN": 0.0, "HSE06": 0.0}, "mean_barrier_eV": {"r²SCAN": 0.59, "r²SCAN+rVV10": 0.58, "PBEsol": 0.57, "HSE06": 0.61, "DD-PBE0": 0.62}, "methods_spread_percent_of_r²SCAN's": 8, "methods_agree_on_the_cells'_order": true, "rates": {"about": "log₁₀ of the rate a second of such a move, from each method's mean barrier, with an assumed prefactor of 10¹³ a second, no field, and the film and the charge unchanged. An error of 0.2 eV is 1.5 powers of ten at 400 °C.", "100 °C": {"r²SCAN": 5.0, "r²SCAN+rVV10": 5.2, "PBEsol": 5.3, "HSE06": 4.8, "DD-PBE0": 4.6, "r²SCAN's_slowest_and_fastest_cells": [1.9, 7.7]}, "400 °C": {"r²SCAN": 8.6, "r²SCAN+rVV10": 8.7, "PBEsol": 8.7, "HSE06": 8.4, "DD-PBE0": 8.4, "r²SCAN's_slowest_and_fastest_cells": [6.9, 10.0]}}, "by_cell": {"cell 1": {"search": "225 pulls and 12 bands met 47 sites and 21 converged saddles, in 5,562 force calls, of which the last 3,557 gained little or nothing.", "barrier_eV": {"r²SCAN": 0.39, "r²SCAN+rVV10": 0.39, "PBEsol": 0.38, "HSE06": 0.46, "DD-PBE0": 0.5, "r²SCAN in VASP 6.6.1": 0.39, "RPA on r²SCAN's orbitals, at Γ only, with a screening cutoff of 400 eV": 0.43}, "r²SCAN": {"lowest_site": {"film's_bonds_changed": "none", "neighbours_Å": "O 1.87, O 1.98, O 2.02", "guest's_Bader_charge_e": 0.93, "cell's_moment_μB": 0, "film's_strain_energy_eV": 0.49, "atoms_within_3.6_Å_of_the_guest_xyz": "O -0.50 1.72 0.52; O -0.86 -1.24 1.29; O -0.83 -1.38 -1.23; Si -1.22 -2.28 0.07; O -2.71 0.91 -0.49; Si -2.15 2.05 0.51; Si 0.69 2.73 1.08; O 1.97 1.90 1.60; Si -1.42 -1.19 -2.76; Si -1.43 -1.37 2.84; O -0.26 -3.54 0.19; O -0.51 -0.11 -3.51"}, "highest_top": {"distance_from_the_lowest_site_Å": 4.5, "film's_bonds_changed_since_then": "none", "neighbours_Å": "O 2.05, O 2.09, O 2.41, O 2.48, O 2.51", "guest's_Bader_charge_e": 0.93, "cell's_moment_μB": 0, "film's_strain_energy_eV": 0.57, "atoms_within_3.6_Å_of_the_guest_xyz": "O 1.36 1.04 -1.13; O -1.37 -0.44 -1.52; O -0.61 -2.33 -0.11; O -0.69 2.37 -0.25; O -2.21 -0.72 0.93; Si -2.00 -1.51 -0.46; Si 0.91 2.51 -0.60; O -0.42 -0.93 2.84; Si -0.70 -0.32 -3.02; O 0.91 -0.60 -2.99; Si 2.11 0.35 -2.46; O 1.64 2.75 0.80; Si -2.02 -0.86 2.55"}, "hops": [{"top_eV": 0.36, "neighbours_at_the_top_Å": "O 2.12, O 2.34, O 2.34, O 2.46", "next_site_eV": 0.07, "neighbours_there_Å": "O 1.99, O 2.04, O 2.07", "guest_moves_Å": 4.8, "film's_largest_move_Å": 0.3, "lesser_sites_passed": 2}, {"top_eV": 0.39, "neighbours_at_the_top_Å": "O 2.05, O 2.09, O 2.41, O 2.48, O 2.51", "next_site_eV": 0.04, "neighbours_there_Å": "O 1.88, O 1.98, O 2.05", "guest_moves_Å": 4.1, "film's_largest_move_Å": 0.3, "lesser_sites_passed": 1}, {"top_eV": 0.39, "neighbours_at_the_top_Å": "O 2.07, O 2.21, O 2.36", "next_site_eV": 0.13, "neighbours_there_Å": "O 1.93, O 2.11, O 2.21, O 2.24", "guest_moves_Å": 4.3, "film's_largest_move_Å": 0.2, "lesser_sites_passed": 1}], "film's_bonds_changed_at_the_end": "none", "lasting_change_in_the_film_eV": 0.0}}, "cell 2": {"search": "209 pulls and 12 bands met 41 sites and 17 converged saddles, in 4,823 force calls, of which the last 3,712 gained little or nothing.", "barrier_eV": {"r²SCAN": 0.51, "r²SCAN+rVV10": 0.5, "PBEsol": 0.51, "HSE06": 0.53, "DD-PBE0": 0.5}, "r²SCAN": {"lowest_site": {"film's_bonds_changed": "none", "neighbours_Å": "O 1.90, O 2.05, O 2.06, O 2.08", "guest's_Bader_charge_e": 0.91, "cell's_moment_μB": 0, "film's_strain_energy_eV": 0.69, "atoms_within_3.6_Å_of_the_guest_xyz": "O -0.20 -0.75 -1.74; O -1.30 1.56 -0.30; O -0.10 -1.31 1.59; O 1.95 -0.54 0.48; O -0.37 1.63 2.02; Si 1.46 -1.04 1.95; O 1.52 1.21 -2.02; Si 0.31 0.45 -2.77; Si -1.71 2.05 1.22; O -2.62 -1.34 1.15; Si -0.83 -2.20 -2.18; Si -1.51 -1.73 2.28; Si -1.85 2.14 -1.75; O -1.04 1.33 -2.91; O -0.46 -3.21 -1.00; O 1.58 0.14 3.01; Si 3.21 -1.15 -0.37"}, "highest_top": {"distance_from_the_lowest_site_Å": 7.5, "film's_bonds_changed_since_then": "none", "neighbours_Å": "O 1.92, O 2.11, O 2.30", "guest's_Bader_charge_e": 0.93, "cell's_moment_μB": 0, "film's_strain_energy_eV": 0.58, "atoms_within_3.6_Å_of_the_guest_xyz": "O -1.62 -1.00 -0.18; O 1.63 -0.25 -1.32; O 1.21 1.95 -0.15; Si 2.37 0.83 -0.32; O -0.76 -1.24 2.13; O 2.42 0.01 1.08; Si -2.20 -1.17 1.38; O -1.29 -0.03 -2.57; Si -1.89 -1.33 -1.79; O -1.22 2.68 -0.67; Si 0.25 3.27 -0.30; Si 1.94 -1.13 -2.69; O -2.97 0.08 2.02"}, "hops": [{"top_eV": 0.33, "top_is": "a site with next to no barrier beside it", "neighbours_at_the_top_Å": "O 1.98, O 2.00, O 2.07", "next_site_eV": 0.02, "neighbours_there_Å": "O 1.88, O 1.99, O 2.00, O 2.11", "guest_moves_Å": 1.1, "film's_largest_move_Å": 0.8, "lesser_sites_passed": 2}, {"top_eV": 0.3, "neighbours_at_the_top_Å": "O 2.01, O 2.10, O 2.30, O 2.30, O 2.31", "next_site_eV": 0.14, "neighbours_there_Å": "O 1.96, O 2.02, O 2.08", "guest_moves_Å": 2.9, "film's_largest_move_Å": 0.3}, {"top_eV": 0.39, "neighbours_at_the_top_Å": "O 2.09, O 2.18", "next_site_eV": 0.29, "neighbours_there_Å": "O 2.04, O 2.12, O 2.21", "guest_moves_Å": 3.6, "film's_largest_move_Å": 0.4, "lesser_sites_passed": 2}, {"top_eV": 0.46, "neighbours_at_the_top_Å": "O 1.98, O 1.98, O 2.39", "next_site_eV": 0.05, "neighbours_there_Å": "O 2.13, O 2.19, O 2.20, O 2.20, O 2.23", "guest_moves_Å": 3.1, "film's_largest_move_Å": 0.3}, {"top_eV": 0.51, "neighbours_at_the_top_Å": "O 1.92, O 2.11, O 2.30", "next_site_eV": 0.12, "neighbours_there_Å": "O 1.99, O 2.00, O 2.10, O 2.17, O 2.47", "guest_moves_Å": 2.8, "film's_largest_move_Å": 0.2}, {"top_eV": 0.39, "neighbours_at_the_top_Å": "O 1.85, O 1.90, O 2.16", "next_site_eV": 0.15, "neighbours_there_Å": "O 2.06, O 2.06, O 2.12, O 2.39", "guest_moves_Å": 2.5, "film's_largest_move_Å": 0.2}], "film's_bonds_changed_at_the_end": "none", "lasting_change_in_the_film_eV": 0.0}}, "cell 3": {"search": "303 pulls and 25 bands met 45 sites and 23 converged saddles, in 6,524 force calls, of which the last 3,595 gained little or nothing.", "barrier_eV": {"r²SCAN": 0.62, "r²SCAN+rVV10": 0.61, "PBEsol": 0.58, "HSE06": 0.64, "DD-PBE0": 0.7}, "r²SCAN": {"lowest_site": {"film's_bonds_changed": "none", "neighbours_Å": "O 2.00, O 2.02, O 2.05", "guest's_Bader_charge_e": 0.93, "cell's_moment_μB": 0, "film's_strain_energy_eV": 0.48, "atoms_within_3.6_Å_of_the_guest_xyz": "O -0.18 0.35 -1.97; O -1.35 -1.40 0.55; O 1.15 1.62 0.51; O 2.35 -0.15 1.88; Si -1.72 -1.30 2.19; Si 1.13 1.07 -2.68; Si 0.92 2.96 -0.44; O -2.28 -1.08 -1.91; Si 2.47 1.39 1.47; Si -2.49 -1.91 -0.57; O -0.51 -0.69 3.08; Si -1.49 -0.12 -2.89; O -0.66 3.28 -0.39; O 1.46 2.43 -1.88"}, "highest_top": {"distance_from_the_lowest_site_Å": 9.9, "film's_bonds_changed_since_then": "none", "neighbours_Å": "O 2.01, O 2.06, O 2.13, O 2.39", "guest's_Bader_charge_e": 0.92, "cell's_moment_μB": 0, "film's_strain_energy_eV": 0.64, "atoms_within_3.6_Å_of_the_guest_xyz": "O 0.35 1.80 -0.81; O -1.72 1.08 0.39; O 1.13 -1.43 -1.10; O -0.95 -0.52 -2.13; O 2.54 0.07 0.35; O -0.16 0.98 2.41; Si -1.19 2.33 -0.57; Si 0.60 -0.83 -2.52; Si 2.32 -1.49 0.01; Si -1.72 0.83 2.02; O -0.95 -2.57 1.14; O 1.63 -2.15 1.30; Si 1.46 1.94 -2.01; O 1.47 0.51 -2.77; O -2.16 -0.67 2.44; Si 0.49 -3.31 1.22"}, "hops": [{"top_eV": 0.56, "neighbours_at_the_top_Å": "O 2.14, O 2.33", "next_site_eV": 0.44, "neighbours_there_Å": "O 2.05, O 2.07, O 2.23", "guest_moves_Å": 3.8, "film's_largest_move_Å": 0.2, "lesser_sites_passed": 1}, {"top_eV": 0.59, "neighbours_at_the_top_Å": "O 2.01, O 2.21, O 2.50", "next_site_eV": 0.51, "neighbours_there_Å": "O 1.95, O 2.11, O 2.21, O 2.28, O 2.31", "guest_moves_Å": 5.2, "film's_largest_move_Å": 0.2, "lesser_sites_passed": 3}, {"top_eV": 0.57, "neighbours_at_the_top_Å": "O 1.93, O 1.98, O 2.05, O 2.26", "next_site_eV": 0.48, "neighbours_there_Å": "O 1.97, O 2.08, O 2.11, O 2.12", "guest_moves_Å": 1.9, "film's_largest_move_Å": 0.2}, {"top_eV": 0.62, "neighbours_at_the_top_Å": "O 2.01, O 2.06, O 2.13, O 2.39", "next_site_eV": 0.46, "neighbours_there_Å": "O 1.86, O 1.94, O 1.95, O 2.16", "guest_moves_Å": 2.7, "film's_largest_move_Å": 0.2}], "film's_bonds_changed_at_the_end": "none", "lasting_change_in_the_film_eV": 0.0}}, "cell 4": {"search": "157 pulls and 7 bands met 40 sites and 19 converged saddles, in 4,543 force calls, of which the last 3,636 gained little or nothing.", "barrier_eV": {"r²SCAN": 0.82, "r²SCAN+rVV10": 0.82, "PBEsol": 0.81, "HSE06": 0.81, "DD-PBE0": 0.79}, "r²SCAN": {"lowest_site": {"film's_bonds_changed": "none", "neighbours_Å": "O 1.97, O 2.00, O 2.01, O 2.16", "guest's_Bader_charge_e": 0.92, "cell's_moment_μB": 0, "film's_strain_energy_eV": 0.48, "atoms_within_3.6_Å_of_the_guest_xyz": "O -0.53 -1.12 -1.53; O 0.84 -1.04 1.48; O 0.14 1.77 0.93; O -1.89 1.01 -0.23; Si -1.44 2.22 0.77; O 0.32 0.95 -2.75; O -0.81 -2.80 0.47; Si -0.82 -0.21 -2.87; Si -1.20 -2.56 -1.07; Si 0.23 -2.58 1.67; Si 1.54 2.25 1.61; Si 1.44 -0.40 2.90; O 2.09 1.01 2.51; Si -2.99 1.14 -1.44; O -2.30 0.43 -2.72"}, "highest_top": {"distance_from_the_lowest_site_Å": 6.2, "film's_bonds_changed_since_then": "none", "neighbours_Å": "O 1.96, O 2.02, O 2.27", "guest's_Bader_charge_e": 0.93, "cell's_moment_μB": 0, "film's_strain_energy_eV": 0.62, "atoms_within_3.6_Å_of_the_guest_xyz": "O -1.79 0.45 -0.65; O 1.70 0.01 -1.09; O -1.32 0.35 1.80; Si -2.51 -0.11 0.75; Si 2.72 0.05 0.21; O 2.24 -1.16 1.17; O -0.76 -2.72 -0.56; Si -2.07 0.44 -2.30; O 2.62 1.43 1.03; O -2.66 -1.72 0.78; Si 2.10 -1.06 -2.33; O -1.95 -1.11 -2.62; O 1.61 -2.49 -1.77; Si -0.75 0.49 3.37; O -1.01 1.24 -3.21"}, "hops": [{"top_eV": 0.82, "neighbours_at_the_top_Å": "O 1.96, O 2.02, O 2.27", "next_site_eV": 0.45, "neighbours_there_Å": "O 1.97, O 2.08, O 2.44", "guest_moves_Å": 7.0, "film's_largest_move_Å": 0.2, "lesser_sites_passed": 3}, {"top_eV": 0.69, "neighbours_at_the_top_Å": "O 2.13, O 2.31, O 2.40", "next_site_eV": 0.5, "neighbours_there_Å": "O 1.88, O 1.98, O 2.10, O 2.51", "guest_moves_Å": 3.5, "film's_largest_move_Å": 0.3}], "film's_bonds_changed_at_the_end": "none", "lasting_change_in_the_film_eV": 0.0}}}, "run_times": ["further relaxations at one charge, in r²SCAN at the searches' cutoff, in our DFT code, 3 runs (109 atoms): 38 to 42 s each on one H200.", "a stretch of the search for hops, in r²SCAN at the searches' cutoff, in our DFT code, 4 runs (109 atoms): 433 to 643 s each on one H200.", "single points in r²SCAN, with the search for lower states, in our DFT code, 10 runs (108 to 109 atoms): 63 to 200 s each on 8 vCPUs (AMD EPYC).", "single points in r²SCAN, then r²SCAN+rVV10, then PBEsol, with the search for lower states, in our DFT code, 12 runs (109 atoms): 48 to 78 s each on 8 vCPUs (AMD EPYC).", "single points in HSE06, then DD-PBE0, with the search for lower states, in our DFT code, 12 runs (109 atoms): 14 to 26 s each on one H200.", "relaxations of the film with the guest taken out, in r²SCAN at the searches' cutoff, in our DFT code, 4 runs (108 atoms): 87 to 109 s each on 4 vCPUs (AMD EPYC).", "single point with r²SCAN, then the RPA, in our DFT code, 3 runs (109 atoms): 42 to 49 s each on one H200.", "further relaxations at one charge, in r²SCAN at the searches' cutoff, in our DFT code (109 atoms): 57 s on one H100.", "bands that could complete a lower chain, in r²SCAN at the searches' cutoff, in our DFT code (109 atoms): 25 s on one H100."]}